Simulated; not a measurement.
{"formula": "Tl3Sr2PaTe6", "space_group": "C2/m", "property": "relaxed structure and formation energy", "method": {"name": "r²SCAN+rVV10", "program": "dft", "known_error": "On compounds of Pa to Cm in our tests, with or without rVV10, it missed over 50 measured formation enthalpies by 0.07 to 0.08 eV per atom and 147 volumes by 2.2% on average. Its competing phases and elements may have used any of our builds. Put on one zero, their energies agreed within 0.13 meV per atom in nine of ten, but about one magnetic run in fifty ended in another state."}, "notes": ["A learned potential took the relaxation's first steps, and DFT finished it. No distortion of lower symmetry was looked for, except any that an order of spins or orbitals brings, so the crystal may be unstable against one.", "The values with spin–orbit coupling rest on a further run, with no atom moved. All the others leave it out. With Pa to Cm we haven't tested the coupling's effect on the formation energy against measurement, and it can differ much between functionals and between programs.", "The hull is built from a list of measured and predicted phases of these elements, in the same method. Most of those were relaxed by a learned potential and then loosely by DFT, which in a few left the potential's cell as it was.", "In our tests the cohesive energies of Th to Cm missed by up to 1 eV per atom.", "Without spin–orbit coupling, which lowers free atoms of Tl, Pb, Bi and Po, the cohesive energy is too high.", "A label such as Tl1 counts that element's sites, in the structure's order.", "Our list of phases has no other structure of this formula, so none was compared.", "Few compounds of Pa have been made, so a missing competing phase is likelier than usual.", "Protactinium has no stable isotope, so this crystal is radioactive.", "Without spin–orbit coupling, a narrow gap in r²SCAN+rVV10 of a compound of Sb, Te, Hg or Tl can be too wide as well as too narrow.", "With spin–orbit coupling a gap in r²SCAN+rVV10 is usually too narrow, so it needn't be nearer the real one than the gap without."], "values": {"formation_energy_eV_per_atom": -1.114, "energy_above_hull_meV_per_atom": 0, "cohesive_energy_eV_per_atom": 3.85, "band_gap_eV": 0.93, "gap_is_direct": false, "least_direct_gap_eV": 0.98, "density_g_per_cm3": 6.72, "volume_Å3_per_atom": 36.74, "magnetic_order": "none", "formation_energy_with_spin_orbit_eV_per_atom": -1.087, "band_gap_with_spin_orbit_eV": 0.8, "least_direct_gap_with_spin_orbit_eV": 0.8, "dimensions_of_bonding": 3, "is_polar": false, "nearest_neighbours_Å": {"Pa–Te": 3.01, "Sr–Te": 3.29, "Tl–Te": 3.39}, "neighbours": {"Tl1": "6 Te (4 at 3.39 and 2 at 3.61 Å) [TlTe₆ octahedron, angles 77 to 103°]", "Tl2": "6 Te (4 at 3.39 and 2 at 3.60 Å) [TlTe₆ octahedron, angles 77 to 99°]", "Sr": "6 Te (2 at 3.29, 2 at 3.31 and 2 at 3.32 Å) [SrTe₆ octahedron, angles 81 to 94°]", "Pa": "6 Te (4 at 3.01 and 2 at 3.05 Å) [PaTe₆ octahedron]", "Te1": "1 Pa at 3.05 Å, 2 Sr at 3.32 Å and 3 Tl (2 at 3.39 and 1 at 3.61 Å)", "Te2": "1 Pa at 3.01 Å, 2 Sr at 3.29 and 3.31 Å and 3 Tl (2 at 3.39 and 1 at 3.60 Å)"}, "lowest_mixture_of_other_formulas": [{"formula": "SrTe", "space_group": "Fm-3m", "share_of_atoms": 0.333, "formation_energy_eV_per_atom": -2.04, "structure_is_from": "the Materials Project"}, {"formula": "Tl5Te3", "space_group": "I4/mcm", "share_of_atoms": 0.333, "formation_energy_eV_per_atom": -0.338, "structure_is_from": "the Materials Project"}, {"formula": "TlPa2Te5", "space_group": "I4/mcm", "share_of_atoms": 0.333, "formation_energy_eV_per_atom": -0.913, "structure_is_from": "Alexandria"}], "energy_above_that_mixture_meV_per_atom": -17}, "structure": {"cell": {"a": 8.018, "b": 13.79, "c": 8.397, "beta": 108.25}, "sites": [["Tl", "2a", 0, 0, 0], ["Tl", "4g", 0, 0.3286, 0], ["Sr", "4h", 0, 0.1652, 0.5], ["Pa", "2d", 0, 0.5, 0.5], ["Te", "4i", 0.2724, 0, 0.7301], ["Te", "8j", 0.2264, 0.3472, 0.7214]], "relaxed_in": "r²SCAN+rVV10", "before_relaxation": {"source": "a calculated one from the Alexandria database", "space_group": "C2/m", "cell": {"a": 8.096, "b": 13.957, "c": 8.513, "beta": 108.28}, "sites": [["Tl", "2a", 0, 0, 0], ["Tl", "4g", 0, 0.3312, 0], ["Sr", "4h", 0, 0.1659, 0.5], ["Pa", "2d", 0, 0.5, 0.5], ["Te", "4i", 0.272, 0, 0.7257], ["Te", "8j", 0.2252, 0.3481, 0.7192]]}}, "notes_on_the_results": {"notes": ["Through its 6 Te, each Tl shares edges with 6 Tl, 4 Sr and 2 Pa, and corners with 4 Sr and 2 Pa. Through its 6 Te, Sr shares edges with 6 Tl, 3 Sr and 3 Pa, and corners with 6 Tl. Through its 6 Te, Pa shares edges with 6 Tl and 6 Sr, and corners with 6 Tl.", "The formation energy is relative to hcp Tl, fcc Sr (ferromagnetic in r²SCAN+rVV10, unlike the real metal; the moments lower that metal by about 8 meV per Sr atom), tetragonal Pa and trigonal Te.", "No moments survive from a start with parallel spins.", "The band gap is indirect, from the zone-boundary point k = (0, 0, 0.5) to the zone-boundary point k = (0, 1, 0.5). The least direct gap lies at the zone-boundary point k = (0, 0, 0.5). Here k is in the reciprocal axes of the conventional cell.", "Spin–orbit coupling changes the gap by at most a third, and on average narrows the direct gaps by under a third of the least one, so the bands are taken not to be inverted by it."]}, "run_times": {"relaxation_and_ground_state": ["The learned potential PET-MAD, first guess at the structure, which DFT may not use (12 atoms): 8 s on 4 vCPUs (Intel Xeon).", "r²SCAN+rVV10 single point, 2 runs (12 atoms): 17 s (30 k-points) and 28 s (3×3×3 k-mesh, spin-polarised) on 4 vCPUs (Intel Xeon).", "r²SCAN+rVV10 relaxation, 2 runs (12 atoms): 14 s (3×3×3 k-mesh, 7 steps) and 14 s (100 k-points, 2 steps) on 16 vCPUs (Intel Xeon).", "r²SCAN+rVV10 single point with band energies, 2 runs (12 atoms, 63 k-points): 12 s (bands at 17 k-points) and 31 s (bands at 85 k-points) on 16 vCPUs (Intel Xeon).", "r²SCAN+rVV10+SOC single point with band energies, 2 runs (12 atoms, 30 k-points): 14 s (bands at 11 k-points) and 36 s (with a search for the band edges over many further k-points) on 16 vCPUs.", "Together these used 36 vCPU-minutes."]}}